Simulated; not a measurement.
{"formula": "Mo2CrIr5", "space_group": "Amm2", "property": "Mössbauer parameters", "of": {"nucleus": "193Ir"}, "method": {"name": "r²SCAN", "program": "dft", "known_error": "These runs use the DFT code's usual PAW data, as the ground state did."}, "notes": ["The hyperfine field rests on the calculated magnetic order, leaves out its orbital and dipolar parts, which can be as large, and isn't given as a value. It has hardly been tested at this nucleus, and may be several times off.", "Spin–orbit coupling is left out, which can move the gradients at and beside Ir. In our tests it moved some heavy elements' by next to nothing, and Bi's in Bi₂Se₃ by over half.", "The gradients are those of the magnetic state, whose order, uneven filling of the orbitals or slight distortion can give a site a gradient or an asymmetry that the structure's symmetry forbids.", "The remaining notes are on the crystal's structure and ground state.", "r²SCAN puts the magnetic metals Cr, Fe and Co too low in energy beside many of their compounds, so one that has been made can seem unstable, most of all where that element is among its competing phases.", "r²SCAN can give a metal moments that are too large, or that the real one lacks, and can choose the wrong order."], "caution": "Some of these results are doubtful; see the notes after them.", "structure": {"cell": {"a": 4.372, "b": 5.466, "c": 9.54}, "sites": [["Mo", "2a", 0, 0, 0], ["Mo", "2a", 0, 0, 0.4991], ["Cr", "2b", 0.5, 0, 0.1713], ["Ir", "2b", 0.5, 0, 0.6649], ["Ir", "4d", 0, 0.2487, 0.2427], ["Ir", "4e", 0.5, 0.2504, 0.9132]], "relaxed_in": "r²SCAN", "starting_structure": "a calculated one, made by putting other elements into a structure from the Materials Project or the Crystallography Open Database and relaxing it with the learned potential PET-OMat"}, "values": {"sites": {"Ir1": {"isomer_shift_mm_per_s": 0.5, "quadrupole_splitting_mm_per_s": -1.08, "Vzz_1e21_V_per_m2": -6.69, "asymmetry": 0.52, "Vzz_axis": "along a", "contact_hyperfine_field_T": null}, "Ir2": {"isomer_shift_mm_per_s": 0.87, "quadrupole_splitting_mm_per_s": 0.1, "contact_hyperfine_field_T": null}, "Ir3": {"isomer_shift_mm_per_s": 0.77, "quadrupole_splitting_mm_per_s": -1.37, "Vzz_1e21_V_per_m2": -8.47, "asymmetry": 0.54, "Vzz_axis": "along a", "contact_hyperfine_field_T": null}}, "mean_isomer_shift_mm_per_s": 0.76}, "ground_state": {"method": "r²SCAN", "program": "dft", "energy_above_hull_meV_per_atom": 47, "magnetic_order": "antiferromagnetic"}, "notes_on_the_results": {"notes": ["The parameters are for atoms at rest. Velocities are for the γ ray of 73 keV. The splitting has the sign of eQVzz, for the ground level's tabulated quadrupole moment Q of +751 mb (Stone, IAEA, INDC(NDS)-0833, 2021). A site's number counts its element's sites in the structure's order.", "At Ir1 the calculation gives a contact hyperfine field of size 18.8 T.", "At Ir2, a coarser mesh of k-points changes the quadrupole splitting by 0.04 mm/s.", "So its gradient, in 10²¹ V/m², isn't given as a value: Vzz = +0.61 at 84° to its shortest bond (to Cr) and η = 0.83.", "At Ir2 the calculation gives a contact hyperfine field of zero.", "At Ir3 the calculation gives a contact hyperfine field of size 24.0 T.", "By Löwdin's projections in the DFT code, Ir1's d orbitals hold 7.84 electrons, and dxy + dx²−y² − (dxz + dyz)/2 − dz² is +0.06, with z along the axis of Vzz; Ir2's d orbitals hold 7.87 electrons, and dxy + dx²−y² − (dxz + dyz)/2 − dz² is −0.02, with z along the axis of Vzz; Ir3's d orbitals hold 7.86 electrons, and dxy + dx²−y² − (dxz + dyz)/2 − dz² is +0.01, with z along the axis of Vzz. These counts move charge from anions to cations, so they compare only between sites with like neighbours, and to about 0.03 electron. A positive imbalance makes Vzz more positive, but uneven p orbitals, which aren't counted, often outweigh it.", "The isomer shift is against Ir metal, from the density at the nucleus by a straight line that is fitted to the measured shifts of 7 sites. So few sites make the known error itself unsure, and five of them are complex ions, which we calculated in salts of our own choice."]}, "run_times": {"this_property": ["r²SCAN single point with electric field gradients (16 atoms, 1,008 k-points, spin-polarised): 3.7 min on 16 vCPUs (Intel Xeon).", "r²SCAN single point with electric field gradients on a coarser k-mesh as a check (16 atoms, 480 k-points, spin-polarised): 3.3 min on 16 vCPUs (Intel Xeon).", "r²SCAN single point (16 atoms, 480 k-points, spin-polarised): 64 s on 16 vCPUs (AMD EPYC).", "Together these used 2.2 vCPU-hours."]}}